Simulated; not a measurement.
{"formula": "CdSe", "space_group": "F-43m", "property": "infrared spectrum", "method": {"name": "r²SCAN+rVV10, from the harmonic vibrations at Γ and the Born charges, with the response to a field in r²SCAN", "program": "dft", "known_error": "In our tests of r²SCAN on 200 measured infrared and Raman lines of 41 crystals, half of the frequencies were within 1.6% and nine in ten within 7%, soft ones worst, but no intensity was compared with a measurement."}, "notes": ["By symmetry, the optical modes are T2, seen in both Raman and infrared spectra.", "The lines are at their harmonic, transverse frequencies. Stability away from Γ wasn't calculated. Intensities are areas, averaged over directions and for a mole of the formula as it's written. A relative one has the largest as 100. Only the main shares of the kinetic energy are given."], "caution": "The crystal's structure or ground state is in some doubt; see the notes after the results.", "values": {"infrared_active_lines": 1, "strongest_line_cm-1": 168, "its_intensity_km_per_mol": 316, "total_intensity_km_per_mol": 316, "highest_polar_longitudinal_frequency_cm-1": 206, "lines": [{"frequency_cm-1": 168, "symmetry": "T2", "relative_intensity": 100, "raman_active": true, "kinetic_energy": "Se 59%, Cd 41%"}]}, "measured": ["Measured: zone-centre LO phonon 209 cm⁻¹ (zincblende, 300 K)."], "structure": {"cell": {"a": 6.102}, "sites": [["Cd", "4a", 0, 0, 0], ["Se", "4c", 0.25, 0.25, 0.25]], "relaxed_in": "r²SCAN+rVV10", "starting_structure": "a calculated one from the Materials Project"}, "ground_state": {"method": "r²SCAN+rVV10", "program": "dft", "energy_above_hull_meV_per_atom": 0, "magnetic_order": "none"}, "notes_on_the_results": {"notes": ["The Born charges, as means over directions and each element's atoms, are 2.24 for Cd and −2.24 for Se. A flat surface's strongest phonon polariton, at which the permittivity is −1, lies at 201 cm⁻¹.", "The remaining notes are on the crystal's structure and ground state.", "At its size, the gap in r²SCAN+rVV10 is typically 20 to 40% too narrow, by our tests, and can be under half the real one."]}, "run_times": {"this_property": ["r²SCAN+rVV10 finite-difference Γ-point phonons with their ground state (2 atoms, 7×7×7 k-mesh): 15 s on 4 vCPUs (Intel Xeon 6975P-C).", "r²SCAN DFPT permittivity and Born charges with their ground state (2 atoms, 7×7×7 k-mesh, 10×10×10 k-mesh for the field's response in a reduced basis): 47 s on 4 vCPUs (AMD EPYC).", "Together these used 4.1 vCPU-minutes."]}}